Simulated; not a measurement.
{"formula": "Zn5SeS4", "space_group": "I-4m2", "property": "point defect", "of": {"defect": "Se on S's site", "site": ["S", "4f", 0, 0.5, 0.6468]}, "method": {"name": "r²SCAN supercell at one k-point, searched from several starting structures in PBEsol, corrected for its size, and set against HSE06's band edges", "program": "VASP 6.6.1, with our DFT code for the band edges and the permittivity, and pydefect 0.10.1 for the correction", "known_error": "This sort of defect wasn't checked systematically, but donors' levels deeper than 0.1 eV were 0.4 eV from measured ones on average, and anion vacancies' 0.6 eV; formation energies were 0.5 eV off for Schottky and Frenkel pairs, nearly all in halides, and a like calculation of neutral oxygen vacancies was 0.8 eV off."}, "notes": ["An electron that might trap itself beside it wasn't sought. Only the nearest neighbours are listed, so longer bonds may be left out. HSE06 often makes so wide a gap too narrow, by a few tenths of an eV or, in the widest, by over 2 eV, so levels may lie further from one edge or both than is given, and one just inside the true gap may be missed. The edges' error also passes into the formation energies of charged states, and of those with a shallow or localised carrier.", "The remaining notes are on the crystal's structure and ground state.", "The gap in r²SCAN is typically 20 to 30% too narrow, by our tests."], "structure": {"cell": {"a": 3.851, "c": 27.201}, "sites": [["Zn", "2a", 0, 0, 0], ["Zn", "4e", 0, 0, 0.1957], ["Zn", "4e", 0, 0, 0.4022], ["Se", "2c", 0, 0.5, 0.25], ["S", "4f", 0, 0.5, 0.0489], ["S", "4f", 0, 0.5, 0.6468]], "relaxed_in": "r²SCAN", "starting_structure": "a calculated one from the Materials Project"}, "values": {"host_band_gap_eV": 3.05, "stable_charges": [0], "transition_levels": [], "formation_energy_with_fermi_level_at_valence_band_top_eV": {"+2": 1.05, "0": 0.06}, "formation_energy_with_fermi_level_in_mid_gap_eV": 0.06, "growth_for_these_energies": {"favours_the_defect": "most", "chemical_potentials_from_elements_at_0_K_eV": {"Se": 0.0, "S": -0.26}, "in_equilibrium_with": ["the phases into which the crystal would decompose, in its place", "solid ZnS from the Materials Project", "solid ZnSe from the Materials Project"]}}, "ground_state": {"method": "r²SCAN", "program": "our DFT code", "energy_above_hull_meV_per_atom": 6, "magnetic_order": "none"}, "notes_on_the_results": {"notes": ["Charges from +2 to −2 were calculated, in a supercell of 90 atoms whose images lie 11.6 Å apart. There, at one mean-value k-point, away from Γ, VASP relaxed 16 defect structures with PBEsol, and then, with r²SCAN, the best at each charge that the defect held. A relaxation stops, often at its first step in the second functional, once it is predicted to gain under 4 meV more in the first or 8 meV in the second, and that gain is counted. One that runs out of steps may have up to 50 meV left. The size correction (after Kumagai and Oba) uses a static permittivity of 8.7. Of two sites it is on the one that is lowest at a charge of 0, by 0.01 eV in PBEsol. Its other charges were started only there, and on another site its levels may differ.", "Aligned by the mean electrostatic potential, HSE06's valence-band top lies 0.41 eV below r²SCAN's, and its conduction-band bottom 0.20 eV above r²SCAN's, whose gap is 2.43 eV with the supercell's settings. Unless it is said below, a deep level stays put while those edges move, so its depth changes by that edge's shift.", "The defect is neutral at every Fermi level, with no level in the gap. No positive state was found to be stable in the gap (though the crossing (+2/0) lies only 0.50 eV inside the valence band).", "At a charge of 0, it has 4 Zn at 2.43 Å, where S had 4 Zn at 2.34 Å.", "These energies put the crystal 6 meV per atom above its competing phases of other formulas, which is within the functional's error, so it is taken as level with them, which narrows the chemical potentials' range or fixes them."]}, "run_times": {"this_property": ["Our DFT code, r²SCAN single point (10 atoms, 49 k-points): 9 s on 4 vCPUs (AMD EPYC).", "Our DFT code, HSE06 single point (10 atoms, 49 k-points): 41 s on 16 vCPUs (AMD EPYC).", "Our DFT code, r²SCAN single point with band energies (10 atoms, 144 k-points, bands at 4 k-points): 14 s on 4 vCPUs (AMD EPYC).", "Our DFT code, r²SCAN DFPT Γ-point phonons, permittivity and Born charges with their ground state (10 atoms, 81 k-points, further k-points of its own for the field's response): 33 s on 16 vCPUs (AMD EPYC).", "pydefect, finite-size charge corrections, 13 runs: 3 to 4 s each on 4 vCPUs, summing to 42 s.", "Its runs, timed or not, include those on the perfect crystal, and any on an element, but not those behind its hull of competing phases."]}}